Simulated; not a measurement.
{"formula": "W3Se2S4", "space_group": "P-6m2", "property": "Bader charges", "method": {"name": "r²SCAN+rVV10, with Bader's analysis of the density", "program": "our DFT code", "known_error": "In our tests on over 100 crystals, our DFT code's and VASP's mean charges of an element differed by 0.01 e in the median, and by about 0.3 e at most, in perchlorates, where our DFT code's match a calculation with all the electrons."}, "notes": ["Sites are numbered by element in the order of the structure's list, and are given only where an element's atoms differ by 0.05 e or more.", "A Bader charge is not an oxidation state: in a salt it's usually smaller, and in an alloy it also counts how the atoms share the space.", "Our own script averages the atoms' charges, and gives any maximum of the density on a bond between two like atoms of a non-metal or metalloid to those atoms.", "The values leave out spin–orbit coupling.", "The remaining notes are on the crystal's structure and ground state.", "With spin–orbit coupling a gap in r²SCAN+rVV10 is usually too narrow, so it needn't be nearer the real one than the gap without."], "caution": "The crystal's structure or ground state is in some doubt; see the notes after the results.", "structure": {"cell": {"a": 3.21, "c": 19.665}, "sites": [["W", "1a", 0, 0, 0], ["W", "2h", "1/3", "2/3", 0.3271], ["Se", "2h", "1/3", "2/3", 0.0864], ["S", "2g", 0, 0, 0.2483], ["S", "2g", 0, 0, 0.4058]], "relaxed_in": "r²SCAN+rVV10", "starting_structure": "a calculated one from the Alexandria database"}, "values": {"mean_charges_e": {"W": 1.36, "Se": -0.56, "S": -0.74}, "charges_of_unlike_sites_e": {"W1": 1.14, "W2": 1.47}, "mean_basin_volumes_Å3": {"W": 13.2, "Se": 22.9, "S": 22.6}}, "ground_state": {"method": "r²SCAN+rVV10", "program": "our DFT code", "energy_above_hull_meV_per_atom": 20, "magnetic_order": "none"}, "notes_on_the_results": {"notes": ["The remaining notes are on the crystal's structure and ground state.", "At its size, the gap in r²SCAN+rVV10 is typically 20 to 40% too narrow, by our tests, and can be under half the real one."]}, "run_times": {"this_property": ["Our DFT code, r²SCAN+rVV10 single point with Bader charges (9 atoms, 288 k-points): 29 s on 4 vCPUs (AMD EPYC)."]}}